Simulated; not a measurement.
{"formula": "CoPdP2O7", "space_group": "C2", "property": "band gap", "method": {"name": "HSE06, without phonons or spin–orbit coupling", "program": "dft", "known_error": "In our tests on 44 magnetic insulators of 3d metals, HSE06 missed the measured gap, mostly an edge of absorption, by 0.7 eV on average, and was usually too wide."}, "notes": ["Whether the gap is direct is judged in the zone of the magnetic cell, which is twice as large as the crystal's primitive cell and folds its bands.", "Excitations within a partly filled d shell can absorb light far below this gap.", "The remaining notes are on the crystal's structure and ground state.", "r²SCAN+U can choose the wrong magnetic order, or give one to a crystal that really has none."], "structure": {"cell": {"a": 6.957, "b": 8.409, "c": 4.569, "beta": 107.74}, "sites": [["Co", "2a", 0, 0, 0], ["Pd", "2a", 0, 0.6241, 0], ["P", "4c", 0.1935, 0.3226, 0.414], ["O", "2b", 0, 0.3786, 0.5], ["O", "4c", 0.1352, 0.8154, 0.2771], ["O", "4c", 0.1673, 0.1636, 0.2647], ["O", "4c", 0.223, 0.4608, 0.2116]], "relaxed_in": "r²SCAN+U (U = 2.3 eV on Co)", "starting_structure": "a calculated one from the Open Quantum Materials Database"}, "values": {"band_gap_eV": 2.67, "gap_type": "direct", "least_direct_gap_eV": 2.67, "sizes_of_the_largest_moments_within_atomic_spheres_μB": {"Co": 2.6}}, "ground_state": {"method": "r²SCAN+U", "program": "dft", "energy_above_hull_meV_per_atom": 60, "band_gap_eV": 0.99, "magnetic_order": "antiferromagnetic"}, "run_times": {"this_property": ["HSE06 single point with band energies (22 atoms, 30 k-points, bands at 7 k-points, spin-polarised): 1.9 min on 16 vCPUs (AMD EPYC)."]}}